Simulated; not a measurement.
{"series": "The step along [011] on fcc Co(100)", "what_changes": "the terraces' width", "about": "These values are gathered from the members' own records, and the series may have further members that aren't given here. A pair of members is compared in the methods that have both. The methods disagree on it if two put it in opposite orders, each by more than any stated margin, and it's otherwise too close to tell if one is within that margin. Signs are counted likewise. A percentage is null where the mean size is within the margin. Agreement between methods doesn't show that they're right.", "quantities": [{"quantity": "the step's energy, in meV/Å", "methods_and_checks": ["Single points in VASP on PBEsol's structures, each stretched to the method's own bulk lattice, at 0 K and with no reconstruction. The slabs are about 18 Å thick, with 0.3 eV of smearing. The method missed our check against 13 measured step energies: r²SCAN+rVV10 was within 20% on Cu, Ag, Pt and Pb, but far off on TiN(111) and Nb(110). Its dipoles were 28% and 76% under two measured ones. For cobalt, r²SCAN+rVV10 may be unreliable. Unlike PBEsol, RPBE and the LDA, it puts the fcc crystal below the hcp one in our runs, and its energies of steps on fcc Co(100) are 53 to 71% above PBEsol's."], "members": [{"member": "3.7 Å, on (3 -1 1)", "r²SCAN+rVV10": 130.7, "PBEsol": 77.2, "RPBE": 64.0, "LDA": 81.0}, {"member": "6.1 Å, on (5 -1 1)", "r²SCAN+rVV10": 142.4, "PBEsol": 90.1, "RPBE": 75.2, "LDA": 92.7}, {"member": "8.6 Å, on (7 -1 1)", "r²SCAN+rVV10": 145.3, "PBEsol": 86.1, "RPBE": 75.3, "LDA": 88.7}, {"member": "13.5 Å, on (11 -1 1)", "r²SCAN+rVV10": 145.1, "PBEsol": 86.9, "RPBE": 74.7, "LDA": 88.2}], "agreement": {"margin": 3.0, "all methods": {"on_each_member's_sign": {"agree": 4, "disagree": 0}, "on_each_pair's_order": {"agree": 3, "disagree": 0, "too_close_to_tell": 3}}, "PBEsol against r²SCAN+rVV10": {"on_each_member's_sign": {"agree": 4, "disagree": 0}, "on_each_pair's_order": {"agree": 3, "disagree": 0, "too_close_to_tell": 3}, "mean_difference": -55.8, "mean_absolute_difference_as_percent_of_the_mean_size": 39.6, "mean_absolute_difference_in_changes_between_members_as_percent_of_their_mean_size": 54.6}, "RPBE against r²SCAN+rVV10": {"on_each_member's_sign": {"agree": 4, "disagree": 0}, "on_each_pair's_order": {"agree": 3, "disagree": 0, "too_close_to_tell": 3}, "mean_difference": -68.6, "mean_absolute_difference_as_percent_of_the_mean_size": 48.7, "mean_absolute_difference_in_changes_between_members_as_percent_of_their_mean_size": 29.9}, "LDA against r²SCAN+rVV10": {"on_each_member's_sign": {"agree": 4, "disagree": 0}, "on_each_pair's_order": {"agree": 3, "disagree": 0, "too_close_to_tell": 3}, "mean_difference": -53.2, "mean_absolute_difference_as_percent_of_the_mean_size": 37.8, "mean_absolute_difference_in_changes_between_members_as_percent_of_their_mean_size": 61.3}}}, {"quantity": "the step's dipole, in debye for each period", "methods_and_checks": ["Single points in VASP on PBEsol's structures, each stretched to the method's own bulk lattice, at 0 K and with no reconstruction. The slabs are about 18 Å thick, with 0.3 eV of smearing. The method missed our check against 13 measured step energies: r²SCAN+rVV10 was within 20% on Cu, Ag, Pt and Pb, but far off on TiN(111) and Nb(110). Its dipoles were 28% and 76% under two measured ones. For cobalt, r²SCAN+rVV10 may be unreliable. Unlike PBEsol, RPBE and the LDA, it puts the fcc crystal below the hcp one in our runs, and its energies of steps on fcc Co(100) are 53 to 71% above PBEsol's."], "members": [{"member": "3.7 Å, on (3 -1 1)", "r²SCAN+rVV10": -0.028, "PBEsol": 0.057, "RPBE": 0.032, "LDA": 0.061}, {"member": "6.1 Å, on (5 -1 1)", "r²SCAN+rVV10": 0.007, "RPBE": 0.052, "LDA": 0.08}, {"member": "8.6 Å, on (7 -1 1)", "r²SCAN+rVV10": 0.02, "PBEsol": 0.064, "RPBE": 0.043, "LDA": 0.07}, {"member": "13.5 Å, on (11 -1 1)", "r²SCAN+rVV10": 0.014, "RPBE": 0.041, "LDA": 0.071}], "agreement": {"margin": 0.02, "all methods": {"on_each_member's_sign": {"agree": 0, "disagree": 1, "too_close_to_tell": 3}, "on_each_pair's_order": {"agree": 0, "disagree": 0, "too_close_to_tell": 6}}, "RPBE against r²SCAN+rVV10": {"on_each_member's_sign": {"agree": 0, "disagree": 1, "too_close_to_tell": 3}, "on_each_pair's_order": {"agree": 0, "disagree": 0, "too_close_to_tell": 6}, "mean_difference": 0.0387, "mean_absolute_difference_as_percent_of_the_mean_size": null, "mean_absolute_difference_in_changes_between_members_as_percent_of_their_mean_size": 85.4}, "LDA against r²SCAN+rVV10": {"on_each_member's_sign": {"agree": 0, "disagree": 1, "too_close_to_tell": 3}, "on_each_pair's_order": {"agree": 0, "disagree": 0, "too_close_to_tell": 6}, "mean_difference": 0.0673, "mean_absolute_difference_as_percent_of_the_mean_size": null, "mean_absolute_difference_in_changes_between_members_as_percent_of_their_mean_size": 88.1}, "PBEsol against r²SCAN+rVV10": {"on_each_member's_sign": {"agree": 0, "disagree": 1, "too_close_to_tell": 1}, "on_each_pair's_order": {"agree": 0, "disagree": 0, "too_close_to_tell": 1}, "mean_difference": 0.0645, "mean_absolute_difference_as_percent_of_the_mean_size": 268.8, "mean_absolute_difference_in_changes_between_members_as_percent_of_their_mean_size": 85.4}}}]}